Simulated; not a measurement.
{"formula": "Dy2O3", "space_group": "P-3m1", "property": "band gap under pressure", "method": {"name": "r²SCAN, from cells of slightly less and more volume with the shape and atoms relaxed, at 0 K", "program": "our DFT code", "known_error": "In our tests of r²SCAN on nine mostly stiff crystals without moments, the gap's dE/d ln V was on average 1.0 eV from the measured one and its dE/dP 7 meV per GPa, though a soft crystal's error per GPa can be many times that; none of those tests used our PAW files with 4f in the core."}, "notes": ["With 4f held in the core, the band edges are those of the other electrons, and the real crystal may have a 4f level between them.", "The remaining notes are on the crystal's structure and ground state.", "Dy is calculated as trivalent, with its 4f electrons held in the core, so their moment and levels are left out. Its PAW file is pslibrary's, regenerated with an added f projector that was set by agreement with VASP.", "The gap in r²SCAN is usually too narrow, but the 4f levels that are left out, above all Pr's and Tb's, can really lie inside a wide gap, and make the real one narrower still."], "caution": "The crystal's structure or ground state is in some doubt; see the notes after the results.", "values": {"gap_slope_with_pressure_meV_per_GPa": 12.2, "gap_slope_with_log_volume_eV": -1.86, "least_direct_gap_slope_with_log_volume_eV": -7.49, "hydrostatic_bulk_modulus_GPa": 153}, "measured": ["Measured on Dy2O3 (Ia-3): bulk modulus 150 GPa (293 K).", "Measured on Dy2O3 (Ia-3): bulk modulus 144 GPa (powder, sonic resonance)."], "structure": {"cell": {"a": 3.656, "c": 5.808}, "sites": [["Dy", "2d", "1/3", "2/3", 0.2491], ["O", "1a", 0, 0, 0], ["O", "2d", "1/3", "2/3", 0.6459]], "relaxed_in": "r²SCAN", "starting_structure": "a calculated one from the Open Quantum Materials Database"}, "ground_state": {"method": "r²SCAN", "program": "our DFT code", "energy_above_hull_meV_per_atom": 44, "band_gap_eV": 4.71, "magnetic_order_without_4f_moments": "none"}, "notes_on_the_results": {"notes": ["With 2% less and more volume (steps of 0.02 in ln V), and the shape and atoms relaxed, the pressure changes by +3.17 and −2.93 GPa, which is a bulk modulus of 153 GPa. Each 1% of volume changes a by 0.22% and c by 0.56%.", "The r²SCAN gap changes by +36 meV when squeezed and by −38 meV when stretched, so dE/d ln V is −1.86 eV and dE/dP is 12.2 meV per GPa.", "The least direct gap changes by +153 meV when squeezed and by −147 meV when stretched, so its dE/d ln V is −7.49 eV and its dE/dP is 49.1 meV per GPa.", "The remaining notes are on the crystal's structure and ground state.", "The crystal lies 44 meV per atom above another structure of this formula, one from the Materials Project in space group Ia-3."]}, "run_times": {"this_property": ["Our DFT code, r²SCAN relaxation in a fixed cell, 5 runs (5 atoms, 700 k-points): from 7 s (1 step) to 10 s (4 steps) on 4 vCPUs (AMD EPYC), summing to 42 s.", "Our DFT code, r²SCAN single point with band energies, 3 runs (5 atoms): from 4 s (144 k-points, bands at 40 k-points) to 5 s (196 k-points, bands at 65 k-points) on 4 vCPUs (AMD EPYC), summing to 14 s.", "Together these used 3.7 vCPU-minutes."]}}